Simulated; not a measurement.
{"formula": "BaAu9Zn3", "space_group": "C2/m", "property": "relaxed structure and formation energy", "method": {"name": "r²SCAN", "program": "dft", "known_error": "On alloys and other crystals with few anions or none in our tests, it missed measured formation enthalpies by 0.05 eV per atom and volumes by 1.5% on average. Its competing phases and elements may have used any of our builds. Put on one zero, their energies agreed within 0.13 meV per atom in nine of ten, but about one magnetic run in fifty ended in another state."}, "notes": ["A learned potential took the relaxation's first steps, and DFT finished it. No distortion of lower symmetry was looked for, except any that an order of spins or orbitals brings, so the crystal may be unstable against one.", "The values with spin–orbit coupling rest on a further run, with no atom moved. All the others leave it out.", "The hull is built from a list of measured and predicted phases of these elements, in the same method. Most of those were relaxed by a learned potential and then loosely by DFT, which in a few left the potential's cell as it was.", "In our tests the cohesive energies of 22 transition metals missed by 0.4 eV per atom on average, and a compound carries its elements' errors in proportion.", "The states at the Fermi level are averaged over about 0.1 eV.", "A label such as Au1 counts that element's sites, in the structure's order.", "The formation energy is relative to bcc Ba, fcc Au and hcp Zn.", "Our list of phases has no other structure of this formula, so none was compared."], "structure": {"cell": {"a": 5.429, "b": 13.734, "c": 6.861, "beta": 108.64}, "sites": [["Ba", "2a", 0, 0, 0], ["Au", "2c", 0, 0, 0.5], ["Au", "8j", 0.0825, 0.3856, 0.2237], ["Au", "8j", 0.1348, 0.1789, 0.3366], ["Zn", "2d", 0, 0.5, 0.5], ["Zn", "4e", 0.25, 0.25, 0]], "relaxed_in": "r²SCAN", "before_relaxation": {"source": "a calculated one from the Alexandria database", "space_group": "C2/m", "cell": {"a": 5.503, "b": 13.816, "c": 6.954, "beta": 108.56}, "sites": [["Ba", "2a", 0, 0, 0], ["Au", "2c", 0, 0, 0.5], ["Au", "8j", 0.0834, 0.3861, 0.223], ["Au", "8j", 0.1355, 0.1792, 0.3381], ["Zn", "2d", 0, 0.5, 0.5], ["Zn", "4e", 0.25, 0.25, 0]]}}, "values": {"formation_energy_eV_per_atom": -0.316, "energy_above_hull_meV_per_atom": 33, "cohesive_energy_eV_per_atom": 3.18, "band_gap_eV": 0.0, "states_at_fermi_level_per_eV_per_atom": 0.28, "unenhanced_sommerfeld_coefficient_mJ_per_K2_per_mol_of_atoms": 0.66, "density_g_per_cm3": 14.43, "volume_Å3_per_atom": 18.65, "magnetic_order": "none", "formation_energy_with_spin_orbit_eV_per_atom": -0.313, "band_gap_with_spin_orbit_eV": 0.0, "states_at_fermi_level_with_spin_orbit_per_eV_per_atom": 0.29, "dimensions_of_bonding": 3, "is_polar": false, "nearest_neighbours_Å": {"Au–Zn": 2.61, "Ba–Au": 3.29}, "neighbours": {"Ba": "14 Au at 3.29 to 3.49 Å and 6 Zn (2 at 3.63 and 4 at 3.69 Å)", "Au1": "2 Zn at 2.71 Å, 8 Au (4 at 2.89 and 4 at 2.91 Å) and 2 Ba at 3.43 Å [icosahedron]", "Au2": "3 Zn (1 at 2.61, 1 at 2.70 and 1 at 2.75 Å), 7 Au at 2.91 to 3.14 Å and 2 Ba at 3.42 and 3.49 Å [distorted icosahedron]", "Au3": "3 Zn (1 at 2.75, 1 at 2.76 and 1 at 3.13 Å), 9 Au at 2.89 to 3.34 Å and 1 Ba at 3.29 Å", "Zn1": "10 Au (4 at 2.61, 2 at 2.71 and 4 at 3.13 Å) and 2 Ba at 3.63 Å [distorted icosahedron]", "Zn2": "8 Au (2 at 2.70, 4 at 2.75 and 2 at 2.76 Å), 2 Zn at 2.71 Å and 2 Ba at 3.69 Å [icosahedron]"}, "lowest_mixture_of_other_formulas": [{"formula": "BaAu5Zn2", "space_group": "Pnma", "share_of_atoms": 0.513, "formation_energy_eV_per_atom": -0.489, "structure_is_by_analogy": true}, {"formula": "Au3Zn", "space_group": "Cmce", "share_of_atoms": 0.41, "formation_energy_eV_per_atom": -0.149, "structure_is_from": "the Materials Project"}, {"formula": "BaAu5", "space_group": "P6/mmm", "share_of_atoms": 0.077, "formation_energy_eV_per_atom": -0.486, "structure_is_from": "the Materials Project"}], "energy_above_that_mixture_meV_per_atom": 33}, "notes_on_the_results": {"notes": ["The relaxed crystal is itself among the listed phases, one from Alexandria.", "No lower state came from starting with parallel spins."]}, "run_times": {"relaxation_and_ground_state": ["The learned potential PET-MAD, first guess at the structure, which DFT may not use (13 atoms): 10 s on 4 vCPUs (AMD EPYC).", "r²SCAN single point, 2 runs (13 atoms): 28 s (160 k-points, light settings) and 30 s (40 k-points, spin-polarised) on 4 vCPUs (Intel Xeon).", "r²SCAN single point, 3 runs (13 atoms): from 9 s to 47 s (both of those: 160 k-points, spin-polarised, light settings) on 16 vCPUs, summing to 95 s.", "r²SCAN relaxation, 2 runs (13 atoms): 32 s (192 k-points, 6 steps) and 35 s (420 k-points, 5 steps) on 16 vCPUs (Intel Xeon).", "r²SCAN single point with band energies (13 atoms, 240 k-points, bands at 294 k-points): 22 s on 16 vCPUs (AMD EPYC).", "r²SCAN single point with density of states (13 atoms, 81 k-points, 648-point k-mesh for the density of states): 19 s on 16 vCPUs (AMD EPYC).", "r²SCAN+SOC single point with density of states (13 atoms, 81 k-points, 648-point k-mesh for the density of states): 2.0 min on 16 vCPUs (Intel Xeon).", "Together these used 91 vCPU-minutes."]}}